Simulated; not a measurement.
{"formula": "BaMgF6", "space_group": "C2/m", "property": "orbital make-up of the electronic states", "method": {"name": "r²SCAN, with Löwdin's projections of the states", "program": "our DFT code", "known_error": "In our tests on 61 crystals, our DFT code and VASP agreed within 0.05 eV on a centre and 1 point on a share nine times in ten, but another choice of orbitals often changes a share by 10 to 60% of itself, and typically moves a centre by 0.1 eV, or by 0.3 for an early metal's d and 0.7 for a metal's p."}, "notes": ["Our DFT code projects the states on free atoms' orbitals, made orthogonal by Löwdin's method, and our own script averages over energy, so counts and shares are approximate.", "A shell's centre is the mean energy of the middle 80% of its filled states, over all its element's atoms, and its marks are the means around their 10% and 90% points. Its count includes its share of the bonds, so a formally empty shell has one too.", "What a shell has below the lowest energy that is counted, as in the 2s bands of N, O and F, is left out, so its count can be short.", "Energies are from the valence-band top, and states are counted down to −12 eV, or −17 for Ba 5p. A shell may have gaps between its marks, so its centre is a mean and needn't be a level. Weight in a distant band can pull a mark far out, and the centre too.", "The shares of the highest filled and the lowest empty state are means over any states that are degenerate with them. Those within 0.3 eV can differ, since a flatter band nearby can outweigh that state.", "The rest of the states lies in shells that aren't named, such as most elements' outer s, or in no orbital, as between the atoms. Most metals' empty p shells aren't projected on, so their neighbours' counts and shares take in part of that weight.", "The empty d shell of Ba is projected on for the shares, and not for the counts.", "The d shell of Ba is wide enough to take in part of the neighbours' states, so its weight in the filled states can be too high.", "These states are calculated without spin–orbit coupling, which would split Ba 5p.", "The remaining notes are on the crystal's structure and ground state.", "Where the moments lie on non-metals, the gap in r²SCAN can be far narrower than a hybrid functional's.", "r²SCAN can choose the wrong magnetic order, or give one to a crystal that really has none."], "caution": "The crystal's structure or ground state is in some doubt; see the notes after the results.", "structure": {"cell": {"a": 6.707, "b": 8.022, "c": 4.368, "beta": 96.75}, "sites": [["Ba", "2a", 0, 0, 0], ["Mg", "2d", 0, 0.5, 0.5], ["F", "4i", 0.2215, 0, 0.5463], ["F", "8j", 0.0841, 0.3276, 0.8299]], "relaxed_in": "r²SCAN", "starting_structure": "a calculated one from the Alexandria database"}, "values": {"filled_shells": {"Ba 5p": {"electrons_per_atom": 6.0, "centre_eV": -8.06, "lower_mark_eV": -8.2, "upper_mark_eV": -6.7}, "F 2p": {"electrons_per_atom": 5.6, "centre_eV": -1.44, "lower_mark_eV": -3.3, "upper_mark_eV": -0.3}}, "shares_within_0.3_eV_of_the_valence_band_top_percent": {"F 2p": 97, "Ba 5d": 1, "the rest": 3}, "shares_within_0.3_eV_of_the_conduction_band_bottom_percent": {"F 2p": 98, "the rest": 2}, "shares_of_the_highest_filled_state_percent": {"F 2p": 94, "the rest": 6}, "shares_of_the_lowest_empty_state_percent": {"F 2p": 96, "Ba 5d": 1, "the rest": 3}, "other_spins_edge_below_the_valence_band_top_eV": 0.03, "other_spins_edge_above_the_conduction_band_bottom_eV": 7.05, "top_and_bottom_have_opposite_spins": false}, "ground_state": {"method": "r²SCAN", "program": "our DFT code", "energy_above_hull_meV_per_atom": 87, "magnetic_order": "ferromagnetic", "kind_of_order_is_decided_in_this_method": false}, "notes_on_the_results": {"notes": ["The highest energy at which Ba 5p holds most of the states is −7.89 eV, and the next band begins 3.25 eV above that.", "The remaining notes are on the crystal's structure and ground state.", "The magnetic order is undecided, since the lowest states are too close to rank with confidence.", "The gap depends on the order: in r²SCAN and on the same k-points, another state, with opposed spins and no net moment, has a gap that is 0.15 eV wider."]}, "run_times": {"this_property": ["Our DFT code, r²SCAN single point with density of states, 2 runs (8 atoms, 150 k-points, 1,573-point k-mesh for the density of states, spin-polarised): 22 to 25 s each on 16 vCPUs (AMD EPYC).", "Of these, the runs added for the analysis of the shells (methods run: r²SCAN) used 6.7 vCPU-minutes.", "Of these, the runs added for the analysis of the band edges (methods run: r²SCAN) used 5.9 vCPU-minutes.", "A calculation may also rest on runs that weren't added for it."]}}